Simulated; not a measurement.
{"formula": "Sc8CO3N4", "space_group": "R-3m", "property": "band gap", "method": {"name": "HSE06, without phonons or spin–orbit coupling", "program": "dft", "known_error": "In our tests HSE06 closed several narrow gaps, of up to 0.3 eV, and an optical one of 0.75 eV. A zero can also be false where the real crystal has a lower symmetry."}, "notes": ["The calculation keeps the crystal's symmetry, so it could miss a gap that needs orbitals or charges to order, or atoms to pair."], "structure": {"cell": {"a": 6.358, "c": 15.595}, "sites": [["Sc", "6c", 0, 0, 0.2459], ["Sc", "18h", 0.1644, 0.8356, 0.085], ["C", "3a", 0, 0, 0], ["O", "9e", 0.5, 0, 0], ["N", "3b", 0, 0, 0.5], ["N", "9d", 0.5, 0, 0.5]], "relaxed_in": "r²SCAN", "starting_structure": "a calculated one from the Alexandria database"}, "values": {"band_gap_eV": 0.0}, "ground_state": {"method": "r²SCAN", "program": "dft", "energy_above_hull_meV_per_atom": 7, "band_gap_eV": 0.0, "magnetic_order": "none"}, "run_times": {"this_property": ["HSE06 single point with band energies (16 atoms, 108 k-points, bands at 7 k-points): 2.6 min on 16 vCPUs (AMD EPYC)."]}}